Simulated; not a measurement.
{"formula": "LaYAgZn", "space_group": "F-43m", "property": "orbital make-up of the electronic states", "method": {"name": "r²SCAN, with Löwdin's projections of the states", "program": "our DFT code", "known_error": "In our tests on 61 crystals, our DFT code and VASP agreed within 0.05 eV on a centre and 1 point on a share nine times in ten, but another choice of orbitals often changes a share by 10 to 60% of itself, and typically moves a centre by 0.1 eV, or by 0.3 for an early metal's d and 0.7 for a metal's p."}, "notes": ["Our DFT code projects the states on free atoms' orbitals, made orthogonal by Löwdin's method, and our own script averages over energy, so counts and shares are approximate.", "A shell's centre is the mean energy of the middle 80% of its filled states, over all its element's atoms, and its marks are the means around their 10% and 90% points. Its count includes its share of the bonds, so a formally empty shell has one too.", "In our tests against measurement (in arXiv:1505.05245 and arXiv:2007.11150), r²SCAN put the d states of Zn and Cd 1.6 to 3.2 eV too high.", "Energies are from the Fermi level, and states are counted down to −12 eV, or −17 for La 5d, Y 4d and Zn 3d. A shell may have gaps between its marks, so its centre is a mean and needn't be a level. Weight in a distant band can pull a mark far out, and the centre too.", "Densities of states are of both spins, and are converged to about 5%, except beside narrow peaks and in dips. Those at the Fermi level are averaged over about 0.1 eV, so beside a steep edge they take in its tail.", "The rest of the states lies in shells that aren't named, such as most elements' outer s, or in no orbital, as between the atoms. Most metals' empty p shells aren't projected on, so their neighbours' counts and shares take in part of that weight.", "The d shells of La and Y are wide enough to take in part of the neighbours' states, so their weight in the filled states and at the Fermi level can be too high.", "The f shell of La is empty in the free atom, so its count is mixed in from other states, and its weight in the filled states and at the Fermi level depends much on the projection."], "values": {"filled_shells": {"La 5d": {"electrons_per_atom": 2.7, "centre_eV": -1.79, "lower_mark_eV": -4.8, "upper_mark_eV": -0.3}, "La 4f": {"electrons_per_atom": 0.2, "centre_eV": -1.27, "lower_mark_eV": -5.0, "upper_mark_eV": -0.1}, "Y 4d": {"electrons_per_atom": 2.0, "centre_eV": -1.69, "lower_mark_eV": -4.6, "upper_mark_eV": -0.2}, "Ag 4d": {"electrons_per_atom": 9.7, "centre_eV": -5.15, "lower_mark_eV": -5.4, "upper_mark_eV": -4.8}, "Zn 3d": {"electrons_per_atom": 9.9, "centre_eV": -7.19, "lower_mark_eV": -7.2, "upper_mark_eV": -7.2}}, "states_at_the_fermi_level_per_eV_per_atom": 0.67, "mean_states_per_eV_per_atom_in_ranges_from_the_fermi_level": {"−1.5 to 0 eV": 0.69, "−0.3 to 0 eV": 0.69, "0 to 0.3 eV": 1.13, "0 to 1.5 eV": 1.03}, "shares_at_the_fermi_level_percent": {"La 5d": 38, "Y 4d": 29, "La 4f": 4, "Ag 4d": 3, "the rest": 25}, "states_at_the_fermi_level_per_eV_per_atom_of_its_element": {"La 5d": 1.03, "La 4f": 0.11, "Y 4d": 0.79, "Ag 4d": 0.078, "Zn 3d": 0.01}}, "structure": {"cell": {"a": 7.406}, "sites": [["La", "4a", 0, 0, 0], ["Y", "4b", 0.5, 0.5, 0.5], ["Ag", "4c", 0.25, 0.25, 0.25], ["Zn", "4d", 0.75, 0.75, 0.75]], "relaxed_in": "r²SCAN", "starting_structure": "a calculated one from the Alexandria database"}, "ground_state": {"method": "r²SCAN", "program": "our DFT code", "energy_above_hull_meV_per_atom": 35, "magnetic_order": "none"}, "notes_on_the_results": {"notes": ["Within 1.5 eV of the Fermi level the density of states, per eV and atom and averaged over about 0.1 eV, is highest (1.96) at +1.25 eV. Within 1.5 eV of the Fermi level it is lowest (0.17) at +0.80 eV."]}, "run_times": {"this_property": ["Our DFT code, r²SCAN single point with density of states (4 atoms, 8×8×8 k-mesh, 15×15×15 k-mesh for the density of states): 18 s on 4 vCPUs (AMD EPYC)."]}}